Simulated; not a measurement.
{"property": "core-level binding energies and their shifts (XPS)", "surface": "AlN(0001), with three F for every four top Al atoms", "species": "GaMe3 (trimethylgallium), after a reaction on the surface. It is split into C2H6Ga (bonded to the surface's Al and F) and CH3 (bonded to the surface's Al). Within the adsorbate 1 Ga–C bond opened. Within the slab 7 Al–F bonds opened and 2 Al–F bonds formed.", "structure_from": "r²SCAN+rVV10 in our DFT code relaxed it, after a search with a learned potential. That search was for the whole adsorbate and met this product on the way, so other products may lie lower, and the barrier to it wasn't calculated. In that functional it lies at -2.99 eV from the clean slab and the free adsorbate.", "series": ["Core levels of the products of the adsorption of the compounds MMe3 on AlN(0001), with three F for every four top Al atoms, changing the central atom M", "Core levels of the products of the adsorption of GaMe3 on F-ended (0001) faces of semiconductors, changing the compound", "Core levels of the products of the adsorption of GaMe3 on AlN(0001), changing how the surface is ended"], "slab": "The slab was cut from the bulk crystal, with 4 bilayers, and H on three in four of the back's N atoms, which fills its bands. The lowest 2 bilayers and those H are held. The top's arrangement is the lowest in DFT of several that annealing with the learned potential PET-MAD-S proposed. Here its cell has 48 N, 48 Al, 18 H, 9 F, Ga and 3 C in all, on 1.00 nm², which makes 1.00 of the added species per nm². The slab is undoped, so the field of the crystal's spontaneous polarisation isn't screened by carriers. Its lowest empty level lies at its back, which narrows its gap and can take an adsorbate's electron. In the pattern that was calculated for this cell, two F in three lean into uneven bridges.", "definition": "A binding energy is the energy that takes one electron out of that atom's core shell, with the other electrons relaxed and the nuclei held, as in the main line of an X-ray photoelectron spectrum (XPS). It counts from the clean face's vacuum level, with the substrate's own lines held where they are on the clean face, as spectra are aligned in practice. A measured spectrum counts from the sample's Fermi level, and so lies several eV lower, so it's the distances between the lines here, the substrate's included, that compare with one. A shift is this line less the other, so that a positive one is a higher binding energy. Its initial-state part is the change in the depth of the shell's Kohn–Sham level without a hole, and its final-state part is the rest, which is negative where the hole is better screened. Satellites, multiplets and vibrations are left out.", "method": "Plane-wave PAW DFT in VASP 6.6.1, in r²SCAN, HSE06 and PBEsol, all on that one structure, with a cutoff of 450 eV, real-space projectors, Gaussian smearing of 0.05 eV, the Γ point, and the Coulomb kernel cut off across the vacuum. The PAW files are N_GW, Al_GW, H, F, Ga_d and C. Each energy is the difference of two self-consistent total energies, with and without the hole (ΔSCF). The hole is spherical and has no spin, and the rest of the core is frozen. The runs have no spin. The electron leaves the slab. Our own classical correction turns the thin slab, with a hole in every cell, into a thick solid with one hole. It treats the hole as a charge in a layered dielectric (after Komsa and Pasquarello, Phys. Rev. Lett. 110, 095505, 2013), whose permittivity is the slab's own answer to a field in r²SCAN. With a hole the bands' fillings are held, with few or no empty bands, so VASP's warnings of too few bands and of their order are expected. The energy is minimised until a step gains under 3 meV, or for at most 16 steps (twice, if those still gain over 30), in PBEsol from the ground state's orbitals, and then in each other functional from the last one's. That aims at the state which grows out of the ground state, though where the hole pulls an empty level down, electrons can drift into it. Charges are Bader's, from critic2, and count the hole's own. They're only a rough guide to a shift, since a hole makes its atom's basin swell, and the border between two atoms of one element moves easily. So a species' gain of Bader electrons overstates what the hole draws from the slab, most of all where its atom is bonded to the surface. A bond here is a distance within about 0.4 Å of the sum of two covalent radii.", "scale": "The calculation gives only differences, so each functional is made to match one measured line of each element, which no shift depends on: Ga 2p3/2 at 1116.4 eV from the Fermi level in gallium (as given by the X-Ray Data Booklet), with HSE06 made to match r²SCAN on GaMe3 gas instead; C 1s at 290.84 eV in CH4 gas (as given by Wang and Chong, 2025); Al 2p3/2 at 72.7 eV from the Fermi level in aluminium (as given by Preobrajenski et al., 2021), with HSE06 made to match r²SCAN on AlCl3 gas instead; F 1s at 694.31 eV in HF gas (as given by Beach, 1985); N 1s at 405.52 eV in NH3 gas (as given by Jana and Herbert, 2023). ", "known_errors": "Our lab check was on OH, water and small molecules on oxides, half of them on TiO₂. r²SCAN missed 14 measured shifts between two lines of one element in one sample by 0.30 eV on average, or 11% of their mean size (HSE06 by 0.31 eV and PBEsol by 0.29 eV), and by 1.1 at most, and had the right sign in 14 of the 14 of 0.2 eV or more. It missed 4 distances between lines of unlike elements by 0.34 eV on average, or 0.16% (HSE06 by 0.26 eV and PBEsol by 0.53 eV), and by 0.5 at most. That met our own marks. It had no case like this one, with such a species on this sort of substrate, so these values' errors may be larger. The scale of Ga and Al is set in a metallic crystal, and carries over to other materials less well. On such scales r²SCAN's binding energies of gases were off from measurements by -0.1 to +0.1 eV for Sn, -1.2 to -0.3 eV for Ti, -1.1 to -0.3 eV for Cr, +0.3 to +0.4 eV for Fe and +0.2 to +0.9 eV for Co (at most 0.3%), and no other element was tested. A distance between such a line and another element's has that error too, and shifts between like compounds should be surer. On the molecules by which we chose the PAW files, r²SCAN's shifts differed on average from those of all-electron PySCF, whose whole core relaxes, by 0.04 eV for Ga (2%; 4 molecules; 0.29 eV in the final-state part alone), 0.05 eV for C (1%; 10 molecules; 0.03 eV in the final-state part alone), 0.15 eV for Al (6%; 6 molecules; 0.09 eV in the final-state part alone), 0.03 eV for F (3%; 8 molecules; 0.01 eV in the final-state part alone) and 0.04 eV for N (1%; 8 molecules; 0.02 eV in the final-state part alone). In tests on a few insulators and semiconductors, a line moved by 0.03 eV on average and 0.16 at most with the holes twice as far apart, at the same coverage (21 holes, in PBEsol); by 0.03 eV on average and 0.10 at most with a thicker slab (9 holes, in PBEsol); by 0.01 eV on average and 0.08 at most with a finer k-mesh (15 holes, in PBEsol); by 0.03 eV on average and 0.13 at most with a cutoff of 600 eV and exact projectors (9 holes, in r²SCAN). Between our thin slabs of one compound, the distance of the substrate's own lines from each other varies by up to about 0.4 eV (0.7 in SrTiO₃). No shift of a surface species from a free molecule was checked against measurements, and such a one also has the error of the face's vacuum level. The lines are for this coverage, and include the field of the species in the other cells. In three PBEsol tests outside metals, a quarter of the coverage moved a line by 0.14 to 0.37 eV, or 14 to 27% of the species' change to the vacuum level. A line also depends on its structure: bonds 0.02 Å shorter moved one molecule's Hf 4f by 0.22 eV.", "not_calculated": "The lines of 1 further sort of atom in or beside the species.", "substrate": {"about": "Its own lines are of a hole on one atom near the clean slab's middle, which is only 5 Å under its outermost atoms, moved by their initial-state shifts to the mean of that element's atoms there.", "doubt": "This polar slab has a field of its own, which tilted the inner levels by about 0.38 eV a bilayer in a PBEsol test of one ending. That lowers the top's lines against the substrate's own by roughly 0.55 eV, which isn't taken out, and can be most of a shift.", "binding_energy_eV": {"Al 2p3/2": {"r²SCAN": 80.04, "HSE06": 80.06, "PBEsol": 79.88}, "N 1s": {"r²SCAN": 403.33, "HSE06": 403.48, "PBEsol": 403.47}}, "standard_deviation_of_those_atoms'_levels_in_r²SCAN_eV": {"Al": 0.25, "N": 0.09}, "electronic_permittivity_in_the_slab's_middle_in_r²SCAN": 4.3, "change_of_the_vacuum_level_from_the_clean_face's_in_r²SCAN_eV": 0.0}, "lines": [{"line": "Ga 2p3/2", "atom": "Ga1", "which_is": "Ga in C2H6Ga, bonded to 2 C, and to 2 F of the surface", "atoms_like_it_with_itself": 1, "bond_lengths_ang": {"C": [1.91, 1.96], "surface F": [1.99, 2.0]}, "height_over_the_clean_face's_outermost_heavy_atom_ang": 1.2, "binding_energy_eV": {"r²SCAN": 1124.42, "HSE06": 1124.48, "PBEsol": 1124.27}, "shifts": [{"from": "free GaMe3's Ga bonded to 3 C", "eV": {"r²SCAN": 1.26, "HSE06": 1.32, "PBEsol": 1.19}, "initial-state_part_in_r²SCAN_eV": 1.97, "final-state_part_in_r²SCAN_eV": -0.71}], "in_r²SCAN": {"bader_charge_without_and_with_the_hole_e": [1.5, 1.83], "species'_gain_of_bader_electrons_with_the_hole": 0.19, "correction_for_the_hole's_images_already_included_eV": 3.58}}, {"line": "C 1s", "atom": "C2", "which_is": "C in CH3, bonded to 3 H, and to Al of the surface", "atoms_like_it_with_itself": 1, "bond_lengths_ang": {"H": [1.09, 1.09, 1.1], "surface Al": [1.96]}, "height_over_the_clean_face's_outermost_heavy_atom_ang": 0.3, "binding_energy_eV": {"r²SCAN": 288.5, "HSE06": 288.57, "PBEsol": 288.62}, "shifts": [{"from": "free GaMe3's C bonded to 3 H and Ga", "eV": {"r²SCAN": -1.08, "HSE06": -1.03, "PBEsol": -1.05}, "initial-state_part_in_r²SCAN_eV": 0.09, "final-state_part_in_r²SCAN_eV": -1.17}], "in_r²SCAN": {"bader_charge_without_and_with_the_hole_e": [-0.74, -1.4], "species'_gain_of_bader_electrons_with_the_hole": 0.2, "correction_for_the_hole's_images_already_included_eV": 3.38}}, {"line": "C 1s", "atom": "C3", "which_is": "C in C2H6Ga, bonded to 3 H and Ga, and to Al of the surface", "atoms_like_it_with_itself": 1, "bond_lengths_ang": {"H": [1.09, 1.1, 1.11], "Ga": [1.96], "surface Al": [2.35]}, "height_over_the_clean_face's_outermost_heavy_atom_ang": 0.5, "binding_energy_eV": {"r²SCAN": 290.47, "HSE06": 290.54, "PBEsol": 290.52}, "shifts": [{"from": "free GaMe3's C bonded to 3 H and Ga", "eV": {"r²SCAN": 0.89, "HSE06": 0.95, "PBEsol": 0.84}, "initial-state_part_in_r²SCAN_eV": 2.34, "final-state_part_in_r²SCAN_eV": -1.45}], "in_r²SCAN": {"bader_charge_without_and_with_the_hole_e": [-0.67, -1.36], "species'_gain_of_bader_electrons_with_the_hole": 0.17, "correction_for_the_hole's_images_already_included_eV": 3.43}}, {"line": "C 1s", "atom": "C4", "which_is": "C in C2H6Ga, bonded to 3 H and Ga", "atoms_like_it_with_itself": 1, "bond_lengths_ang": {"H": [1.09, 1.09, 1.09], "Ga": [1.91]}, "height_over_the_clean_face's_outermost_heavy_atom_ang": 2.7, "binding_energy_eV": {"r²SCAN": 289.92, "HSE06": 289.95, "PBEsol": 290.05}, "shifts": [{"from": "free GaMe3's C bonded to 3 H and Ga", "eV": {"r²SCAN": 0.34, "HSE06": 0.35, "PBEsol": 0.37}, "initial-state_part_in_r²SCAN_eV": 1.19, "final-state_part_in_r²SCAN_eV": -0.85}], "in_r²SCAN": {"bader_charge_without_and_with_the_hole_e": [-0.42, -1.23], "species'_gain_of_bader_electrons_with_the_hole": 0.13, "correction_for_the_hole's_images_already_included_eV": 3.85}}, {"line": "Al 2p3/2", "atom": "Al5", "which_is": "surface Al bonded to 3 N, and to C of the species", "atoms_like_it_with_itself": 1, "bond_lengths_ang": {"N": [1.93, 1.93, 1.94], "species C": [1.96]}, "height_over_the_clean_face's_outermost_heavy_atom_ang": -1.6, "binding_energy_eV": {"r²SCAN": 79.12, "HSE06": 79.12, "PBEsol": 79.01}, "shifts": [{"from": "the substrate's own line", "eV": {"r²SCAN": -0.92, "HSE06": -0.94, "PBEsol": -0.87}, "initial-state_part_in_r²SCAN_eV": -1.06, "final-state_part_in_r²SCAN_eV": 0.14}], "in_r²SCAN": {"bader_charge_without_and_with_the_hole_e": [2.35, 2.54], "correction_for_the_hole's_images_already_included_eV": 3.14}}, {"line": "Al 2p3/2", "atom": "Al6", "which_is": "surface Al bonded to 3 N, and to C of the species", "atoms_like_it_with_itself": 1, "bond_lengths_ang": {"N": [1.85, 1.86, 1.87], "species C": [2.35]}, "height_over_the_clean_face's_outermost_heavy_atom_ang": -1.8, "binding_energy_eV": {"r²SCAN": 80.51, "HSE06": 80.56, "PBEsol": 80.31}, "shifts": [{"from": "the substrate's own line", "eV": {"r²SCAN": 0.47, "HSE06": 0.5, "PBEsol": 0.43}, "initial-state_part_in_r²SCAN_eV": 0.38, "final-state_part_in_r²SCAN_eV": 0.09}], "in_r²SCAN": {"bader_charge_without_and_with_the_hole_e": [2.4, 2.59], "correction_for_the_hole's_images_already_included_eV": 3.13}}, {"line": "F 1s", "atom": "F7", "which_is": "surface F bonded to Al, and to Ga of the species", "atoms_like_it_with_itself": 2, "bond_lengths_ang": {"Al": [1.73], "species Ga": [2.0]}, "height_over_the_clean_face's_outermost_heavy_atom_ang": -0.1, "binding_energy_eV": {"r²SCAN": 692.2, "HSE06": 692.13, "PBEsol": 692.11}, "in_r²SCAN": {"bader_charge_without_and_with_the_hole_e": [-0.84, -0.05], "range_of_the_like_atoms'_initial-state_shifts_from_this_one_eV": [0.0, 0.06], "correction_for_the_hole's_images_already_included_eV": 3.35}}, {"line": "Al 2p3/2", "atom": "Al8", "which_is": "surface Al bonded to F and 3 N", "atoms_like_it_with_itself": 2, "bond_lengths_ang": {"F": [1.65], "N": [1.9, 1.91, 1.92]}, "height_over_the_clean_face's_outermost_heavy_atom_ang": -1.7, "binding_energy_eV": {"r²SCAN": 79.52, "HSE06": 79.54, "PBEsol": 79.37}, "shifts": [{"from": "the substrate's own line", "eV": {"r²SCAN": -0.52, "HSE06": -0.52, "PBEsol": -0.51}, "initial-state_part_in_r²SCAN_eV": -0.94, "final-state_part_in_r²SCAN_eV": 0.42}], "in_r²SCAN": {"bader_charge_without_and_with_the_hole_e": [2.43, 2.79], "range_of_the_like_atoms'_initial-state_shifts_from_this_one_eV": [0.0, 0.11], "correction_for_the_hole's_images_already_included_eV": 3.1}}, {"line": "Al 2p3/2", "atom": "Al9", "which_is": "surface Al bonded to 3 N", "atoms_like_it_with_itself": 1, "bond_lengths_ang": {"N": [1.82, 1.82, 1.83]}, "height_over_the_clean_face's_outermost_heavy_atom_ang": -2.1, "binding_energy_eV": {"r²SCAN": 80.68, "HSE06": 80.75, "PBEsol": 80.51}, "shifts": [{"from": "the substrate's own line", "eV": {"r²SCAN": 0.64, "HSE06": 0.7, "PBEsol": 0.63}, "initial-state_part_in_r²SCAN_eV": 0.45, "final-state_part_in_r²SCAN_eV": 0.19}], "in_r²SCAN": {"bader_charge_without_and_with_the_hole_e": [2.37, 2.58], "correction_for_the_hole's_images_already_included_eV": 3.04}}], "agreement_of_the_functionals": {"shifts_whose_sign_they_agree_on": 8, "shifts_whose_sign_they_disagree_on": 0, "their_mean_span": "0.07 eV, or 9% of the shifts' mean size"}, "clean_face's_top_atoms'_binding_energies_in_r²SCAN_eV": ["F bonded to Al, 0.0 Å deep: 690.78", "Al bonded to 3 N and 2 F, 1.7 Å deep: 81.33", "F bonded to 2 Al, 0.5 Å deep: 692.13", "Al bonded to F and 3 N, 1.7 Å deep: 80.08", "Al bonded to F and 3 N, 1.8 Å deep: 80.69"], "structure": {"about": "In Å, with z along the outward normal. The atoms with lines are numbered, and the rest of the species and the slab's nearest atoms follow.", "cell_ang": [[10.752, 0.0, 0.0], [-5.376, 9.311, 0.0], [0.0, 0.0, 25.0]], "atoms": ["Ga1 0.00 0.00 0.00", "C2 3.88 -0.04 -0.86", "C3 0.93 -1.59 -0.67", "C4 -0.58 1.04 1.49", "Al5 3.72 -0.13 -2.81", "Al6 1.04 -1.73 -3.01", "F7 0.87 1.30 -1.24", "Al8 1.02 4.50 -2.89", "Al9 6.39 1.39 -3.24", "H 3.07 0.50 -0.36", "H 4.78 0.55 -0.62", "H 4.03 -1.01 -0.39", "H 1.86 -1.29 -1.17", "H 0.19 -2.25 -1.17", "H 1.32 -2.27 0.09", "H -1.35 0.51 2.05", "H 0.26 1.25 2.16", "H -0.98 1.97 1.10", "F 1.00 4.43 -1.24", "Al 1.02 1.42 -2.97", "N 5.50 -0.16 -3.57", "N 5.50 2.95 -3.54", "N 8.19 1.38 -3.55", "N 2.82 -1.70 -3.52", "N 0.13 -3.27 -3.54", "N 0.13 -0.17 -3.51", "N 0.13 6.06 -3.51", "N 2.82 4.50 -3.53", "N 0.12 2.94 -3.54", "N 2.80 1.40 -3.53", "F 3.79 6.21 -1.27", "F -1.56 -0.09 -1.24", "F 3.60 -3.22 -1.24", "F 9.01 2.76 -1.24", "F 3.75 2.93 -1.24", "F 1.00 -4.78 -1.24", "F 6.53 -1.45 -1.27", "Al 3.70 6.04 -2.92", "N 6.40 1.40 -6.01", "Al 5.48 -0.18 -5.44", "Al 5.49 2.97 -5.43", "Al 8.21 1.40 -5.45"]}, "run_times": ["the ground state of a slab in VASP, in PBEsol and then r²SCAN and then HSE06, with its answer to a field (127 atoms): 937 s on 16 vCPUs (AMD EPYC).", "a core hole of a slab in VASP, in PBEsol and then r²SCAN and then HSE06, 9 runs (127 atoms): 373 to 498 s each on 16 vCPUs (AMD EPYC, Intel Xeon)."]}